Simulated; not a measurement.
{"formula": "LuVO4", "space_group": "I4_1/amd", "property": "Raman spectrum", "method": {"name": "harmonic modes at Γ, from force constants, Born charges and Raman tensors by perturbation theory in r²SCAN, with Placzek's formula for a powder's areas at 532 nm and 300 K, off resonance", "program": "The DFT code, with our own scripts for the modes, their symmetries and their areas", "known_error": "In our tests on 40 insulators, half of 110 measured Raman lines were met within 1.4%, and nine in ten within 7%; the line of largest area was the one that is measured strongest in 8 of 10 crystals (whose spectra we took from memory), and no efficiency was set against a measured one."}, "notes": ["Strongest means of largest area. Widths aren't calculated, and a narrow line may stand taller.", "The remaining notes are on the crystal's structure and ground state.", "In our tests on thirteen oxides of pentavalent V, the gap in r²SCAN was from 13% narrower than the measured one to 30% wider, and more often wider."], "values": {"lines_allowed_by_symmetry": 12, "strongest_line_cm-1": 922, "strongest_line_percent_of_area": 39, "strongest_line_efficiency_1e-9_per_cm_per_sr": 520, "total_efficiency_1e-9_per_cm_per_sr": 1300, "lines": [{"frequency_cm-1": 115, "symmetry": "B1g", "area_percent_of_strongest": 10, "kinetic_energy_and_motion": "Lu 97%"}, {"frequency_cm-1": 250, "symmetry": "Eg", "area_percent_of_strongest": 17, "kinetic_energy_and_motion": "O 51%, V 36%; stretches Lu–O"}, {"frequency_cm-1": 266, "symmetry": "B2g", "area_percent_of_strongest": 18, "kinetic_energy_and_motion": "O 100%; bends VO₄ groups"}, {"frequency_cm-1": 380, "symmetry": "A1g", "area_percent_of_strongest": 54, "kinetic_energy_and_motion": "O 100%; bends VO₄ groups"}, {"frequency_cm-1": 494, "symmetry": "B1g", "area_percent_of_strongest": 10, "kinetic_energy_and_motion": "O 79%, V 21%; bends VO₄ groups"}, {"frequency_cm-1": 841, "symmetry": "B1g", "area_percent_of_strongest": 24, "kinetic_energy_and_motion": "O 70%, V 30%; stretches V–O antisymmetrically"}, {"frequency_cm-1": 857, "symmetry": "Eg", "area_percent_of_strongest": 19, "kinetic_energy_and_motion": "O 71%, V 28%; stretches V–O antisymmetrically"}, {"frequency_cm-1": 922, "symmetry": "A1g", "area_percent_of_strongest": 100, "kinetic_energy_and_motion": "O 100%; stretches V–O symmetrically"}], "other_lines_cm-1": [108, 159, 269, 397], "optical_modes_by_where_symmetry_allows_them": {"Raman": "2A1g + 4B1g + B2g + 5Eg", "infrared": "3A2u + 4Eu", "neither Raman nor infrared": "A1u + A2g + B1u + 2B2u"}, "mean_electronic_permittivity": 4.14}, "structure": {"origin_choice": 2, "cell": {"a": 7.017, "c": 6.214}, "sites": [["Lu", "4a", 0, 0.75, 0.125], ["V", "4b", 0, 0.25, 0.375], ["O", "16h", 0, 0.0632, 0.1995]], "relaxed_in": "r²SCAN", "starting_structure": "a measured one from the Crystallography Open Database"}, "measured": ["The measured highest Raman-active phonon that isn't an LO mode is 900 cm⁻¹, by Raman spectroscopy, on a single crystal (Rafailov et al., Crystals, 2020).", "A measured frequency includes anharmonicity, which a harmonic one leaves out, and a mode that the measurement doesn't see can lie higher."], "ground_state": {"method": "r²SCAN", "program": "dft", "energy_above_hull_meV_per_atom": 0, "magnetic_order": "none"}, "notes_on_the_results": {"notes": ["Of the 12 lines, 8 are described in full. What is described has about 98% of the area, and takes in the 8 strongest.", "A separate calculation of its harmonic spectrum, by frozen waves, found no imaginary mode at its own wavevectors."]}, "run_times": {"this_property": ["r²SCAN DFPT Γ-point phonons, permittivity and Born charges with their ground state (12 atoms, 4×4×4 k-mesh): 2.5 min on 16 vCPUs (AMD EPYC).", "r²SCAN DFPT Raman tensors and χ⁽²⁾ with their ground state (12 atoms, 3×3×3 k-mesh, 4×4×4 k-mesh for the field's response in a reduced basis): 3.2 min on 16 vCPUs (AMD EPYC).", "Together these used 90 vCPU-minutes."]}}